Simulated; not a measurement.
{"formula": "LuFe2O4", "space_group": "Pm", "property": "piezoelectric response", "method": {"name": "r²SCAN+U (U = 2.5 eV on Fe), from the Berry phases and stresses of strained cells, the Born charges and the vibrations at Γ, at 0 K, with those charges from Berry phases, and with the electronic permittivity in HSE06, in its magnetic order and averaged over that order's domains", "program": "dft", "known_error": "In our tests of r²SCAN on three crystals like wurtzite, d₃₃ was 2 to 20% from the measured one, and a soft crystal's coefficients, or those whose electrons' and atoms' parts largely cancel, can be much further off; none of those tests was on a magnet."}, "notes": ["Perturbation theory here doesn't take r²SCAN with spin, so the electronic permittivity, on which k² and g rest in part, is HSE06's. In our tests HSE06's electronic permittivity was 5% below the measured one in MnO, and 7 to 25% below PBEsol+U's in four oxides.", "The coefficients are the independent ones of one structural domain, in Voigt's notation, with x along a and y in the plane of a and b. e is for a held strain, and d for a free crystal. Both change sign in the inverted crystal.", "The remaining notes are on the crystal's structure and ground state.", "In our tests on oxides, the gap in r²SCAN with a U missed measured ones by 0.5 eV on average, and was about as often too wide as too narrow.", "r²SCAN+U can choose the wrong magnetic order, or give one to a crystal that really has none."], "caution": "The crystal's structure or ground state is in some doubt; see the notes after the results.", "structure": {"cell": {"a": 5.82, "b": 3.249, "c": 8.389, "beta": 100.3}, "sites": [["Lu", "1a", 0, 0, 0], ["Lu", "1b", 0.4623, 0.5, 0.8685], ["Fe", "1a", 0.123, 0, 0.5658], ["Fe", "1a", 0.6607, 0, 0.5723], ["Fe", "1b", 0.3322, 0.5, 0.3062], ["Fe", "1b", 0.7997, 0.5, 0.293], ["O", "1a", 0.0861, 0, 0.313], ["O", "1a", 0.2049, 0, 0.8014], ["O", "1a", 0.5611, 0, 0.3299], ["O", "1a", 0.6895, 0, 0.7999], ["O", "1b", 0.2609, 0.5, 0.0732], ["O", "1b", 0.3939, 0.5, 0.5581], ["O", "1b", 0.7742, 0.5, 0.0631], ["O", "1b", 0.8711, 0.5, 0.539]], "relaxed_in": "r²SCAN+U (U = 2.5 eV on Fe)", "starting_structure": "a calculated one from the Open Quantum Materials Database"}, "values": {"largest_longitudinal_e_C_per_m2": 3.39, "largest_longitudinal_d_pC_per_N": 24.5, "largest_shear_d_pC_per_N": 36.6, "size_of_hydrostatic_d_pC_per_N": 12.2, "largest_longitudinal_g_mV_m_per_N": 51.6, "largest_thickness_coupling_k2_percent": 13.5, "largest_shear_thickness_coupling_k2_percent": 16.2, "largest_clamped_film_e31f_C_per_m2": 3.19, "largest_harvesting_figure_GPa": 24.5, "e_C_per_m2": {"e11": -3.37, "e12": 1.23, "e13": -1.41, "e15": -0.21, "e24": 0.03, "e26": 0.62, "e31": -0.15, "e32": 0.07, "e33": -0.1, "e35": -0.04}, "d_pC_per_N": {"d11": -24.2, "d12": 20.5, "d13": -8.5, "d15": -4.9, "d24": 0.2, "d26": 9.3, "d31": -1.1, "d32": 1.2, "d33": -0.6, "d35": -0.6}, "elastic_constants_GPa": {"C11": 206, "C12": 117, "C13": 95.7, "C22": 270, "C23": 172, "C33": 311, "C44": 100, "C55": 80.6, "C66": 66.9, "C15": -4.8, "C25": 1.7, "C35": -3.9, "C46": 1.3}}, "ground_state": {"method": "r²SCAN+U", "program": "dft", "energy_above_hull_meV_per_atom": 27, "magnetic_order": "antiferromagnetic"}, "notes_on_the_results": {"notes": ["The longitudinal e is largest in size along (x, y, z) = (1.00, 0.00, 0.08), at −3.39 C/m². Of that, −0.80 comes from the electrons with the atoms held, and −2.59 from the atoms' shifts.", "A plate's most nearly longitudinal thickness vibration has a coupling k² of up to 13.5%, with the plate's normal along (x, y, z) = (1.00, 0.00, 0.10). Along it, the static permittivity with the cell held is 40.5, and the stiffness against stretching is 205 GPa. A shear thickness vibration's k² is up to 16.2%, with the normal along (x, y, z) = (0.83, 0.56, 0.00). Its motion is along (x, y, z) = (−0.60, 0.79, −0.13), with an e of 1.97 C/m² in size and a stiffness at zero field of 59.6 GPa. The static permittivity along that normal is 38.2.", "In a film that its substrate holds in the plane, the transverse coefficient e₃₁,f, which is the charge on its faces for a stretch in the plane, is up to 3.19 C/m² in size, with the film's normal along (x, y, z) = (1.00, 0.00, 0.08). With that normal, e₃₁,f is +3.19 C/m² for a stretch along (x, y, z) = (0.00, 1.00, 0.00), against +0.19 for one across that. Of the +3.19, +0.63 comes from the electrons with the atoms held, and +2.56 from the atoms' shifts, to which the vibration at 105 cm⁻¹ (61% Lu and 35% Fe, by kinetic energy) gives +1.28. The harvesting figure e₃₁,f²/ε is up to 24.5 GPa, with the normal along (x, y, z) = (0.99, 0.00, 0.10), where the film's relative permittivity is 46.8.", "In size, the largest longitudinal d is 24.5 pC/N, along (x, y, z) = (0.99, 0.00, 0.11). The largest voltage coefficient g of a plate with electrodes on its faces, which is d over the free crystal's permittivity, both along its normal, is 51.6 mV m/N, along (x, y, z) = (0.97, 0.00, 0.23). The largest shear coefficient of any cut is 36.6 pC/N in size, with the field along (x, y, z) = (0.83, 0.55, 0.06), and the shear in a plane that contains the field. The hydrostatic coefficient, which is the polarisation that an equal pressure on all sides gives, is 12.2 pC/N in size.", "For comparison, the crystal was relaxed again and calculated wholly in PBEsol, with a U of 3.5 eV on Fe. Its volume there is 1.3% smaller. Its gap on the k-mesh is then 0.85 eV. That gives a largest longitudinal e of 5.31 C/m² and d of 37.6 pC/N. That relaxation, and any run in PBEsol with phonons or Berry phases, count in this record's times, but not in its values.", "The remaining notes are on the crystal's structure and ground state.", "Another structure of this formula, one from the Materials Project in space group P-1, lies 7 meV per atom below the crystal.", "The lowest calculated mixture of competing phases rests on the fitted energy of Fe, with which that metal's compounds are usually off by 0.1 eV for each of its atoms, and seldom by over 0.3. Alloys and other metal-rich compounds of Fe are left out in r²SCAN+U, and one of them might lower the mixture.", "In its magnetic order, a distortion shifts atoms by up to 0.02 Å, which is averaged out in the structure that is given."]}, "run_times": {"this_property": ["r²SCAN+U finite-difference Γ-point phonons with their ground state (28 atoms, 72 k-points, spin-polarised): 89 min on 16 vCPUs (Intel Xeon).", "r²SCAN+U single point with Berry-phase polarisation, 98 runs (28 atoms, spin-polarised): from 56 s (120 k-points) to 11 min (210 k-points) on 16 vCPUs, summing to 6.5 h.", "HSE06 single point (28 atoms, 24 k-points, spin-polarised): 17 min on 16 vCPUs (Intel Xeon).", "HSE06 DFPT permittivity and Born charges with their ground state (28 atoms, 24 k-points, further k-points of its own for the field's response, spin-polarised): 56 min on 32 vCPUs (Intel Xeon).", "PBEsol+U single point, 3 runs (28 atoms, spin-polarised): from 17 s (32 k-points) to 3.5 min (192 k-points) on 16 vCPUs (Intel Xeon), summing to 4.4 min.", "PBEsol+U search for the lowest filling of the orbitals (28 atoms, 12 k-points, spin-polarised, light settings): 7.4 min on 4 vCPUs (Intel Xeon).", "PBEsol+U relaxation, 2 runs (28 atoms, spin-polarised): 1.8 min (126 k-points, 2 steps) and 2.0 min (60 k-points, 10 steps) on 16 vCPUs (Intel Xeon).", "PBEsol+U single point with band energies, 2 runs (28 atoms, 126 k-points, spin-polarised): 1.7 min (bands at 29 k-points) and 3.8 min (bands at 216 k-points) on 16 vCPUs (Intel Xeon).", "PBEsol+U DFPT Γ-point phonons, permittivity and Born charges with their ground state (28 atoms, 72 k-points, further k-points of its own for the field's response, spin-polarised): 85 min on 16 vCPUs (Intel Xeon).", "PBEsol+U single point with Berry-phase polarisation, 13 runs (28 atoms, 336 k-points, spin-polarised): 3.2 to 7.5 min each on 16 vCPUs (Intel Xeon), summing to 75 min.", "Together these used 208 vCPU-hours."]}}